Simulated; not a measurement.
{"formula": "Sr4P2O", "space_group": "I4/mmm", "property": "orbital make-up of the electronic states", "method": {"name": "r²SCAN+rVV10, with Löwdin's projections of the states", "program": "our DFT code", "known_error": "In our tests on 61 crystals, our DFT code and VASP agreed within 0.05 eV on a centre and 1 point on a share nine times in ten, but another choice of orbitals often changes a share by 10 to 60% of itself, and typically moves a centre by 0.1 eV, or by 0.3 for an early metal's d and 0.7 for a metal's p."}, "notes": ["Our DFT code projects the states on free atoms' orbitals, made orthogonal by Löwdin's method, and our own script averages over energy, so counts and shares are approximate.", "A shell's centre is the mean energy of the middle 80% of its filled states, over all its element's atoms, and its marks are the means around their 10% and 90% points. Its count includes its share of the bonds, so a formally empty shell has one too.", "What a shell has below the lowest energy that is counted, as in the 2s bands of N, O and F, is left out, so its count can be short.", "Energies are from the valence-band top, and states are counted down to −12 eV. A shell may have gaps between its marks, so its centre is a mean and needn't be a level. Weight in a distant band can pull a mark far out, and the centre too.", "The shares of the highest filled and the lowest empty state are means over any states that are degenerate with them. Those within 0.3 eV can differ, since a flatter band nearby can outweigh that state.", "The rest of the states lies in shells that aren't named, such as most elements' outer s, or in no orbital, as between the atoms. Most metals' empty p shells aren't projected on, so their neighbours' counts and shares take in part of that weight.", "The empty d shell of Sr is projected on for the shares, and not for the counts.", "The d shell of Sr is wide enough to take in part of the neighbours' states, so its weight in the filled states can be too high.", "The remaining notes are on the crystal's structure and ground state.", "The gap in r²SCAN+rVV10 is typically 20 to 30% too narrow, by our tests."], "structure": {"cell": {"a": 4.785, "c": 15.935}, "sites": [["Sr", "4c", 0, 0.5, 0], ["Sr", "4e", 0, 0, 0.1748], ["P", "4e", 0, 0, 0.3648], ["O", "2a", 0, 0, 0]], "relaxed_in": "r²SCAN+rVV10", "starting_structure": "a calculated one from the Materials Project"}, "values": {"filled_shells": {"P 3p": {"electrons_per_atom": 4.9, "centre_eV": -0.94, "lower_mark_eV": -1.7, "upper_mark_eV": -0.4}, "O 2p": {"electrons_per_atom": 5.4, "centre_eV": -3.08, "lower_mark_eV": -3.7, "upper_mark_eV": -2.1}}, "shares_within_0.3_eV_of_the_valence_band_top_percent": {"P 3p": 82, "Sr 4d": 12, "O 2p": 2, "the rest": 4}, "shares_within_0.3_eV_of_the_conduction_band_bottom_percent": {"Sr 4d": 91, "P 3p": 4, "the rest": 5}, "shares_of_the_highest_filled_state_percent": {"P 3p": 82, "Sr 4d": 10, "O 2p": 4, "the rest": 4}, "shares_of_the_lowest_empty_state_percent": {"Sr 4d": 95, "the rest": 5}}, "ground_state": {"method": "r²SCAN+rVV10", "program": "our DFT code", "energy_above_hull_meV_per_atom": 0, "magnetic_order": "none"}, "run_times": {"this_property": ["Our DFT code, r²SCAN+rVV10 single point with density of states, 2 runs (7 atoms, 6×6×6 k-mesh, 12×12×12 k-mesh for the density of states): 7 to 12 s each on 16 vCPUs (AMD EPYC).", "Of these, the runs added for the analysis of the shells used 3.2 vCPU-minutes.", "Of these, the runs added for the analysis of the band edges used 1.9 vCPU-minutes."]}}